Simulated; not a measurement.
{"formula": "NbPd2Te3", "space_group": "P2_1/m", "property": "relaxed structure and formation energy", "method": {"name": "r²SCAN+rVV10", "program": "dft", "known_error": "On layered crystals in our tests, it missed measured formation enthalpies by 0.08 eV per atom and volumes by 1.9% on average. Its competing phases and elements may have used any of our builds. Put on one zero, their energies agreed within 0.13 meV per atom in nine of ten, but about one magnetic run in fifty ended in another state."}, "notes": ["A learned potential took the relaxation's first steps, and DFT finished it. No distortion of lower symmetry was looked for, except any that an order of spins or orbitals brings, so the crystal may be unstable against one.", "The values with spin–orbit coupling rest on a further run, with no atom moved. All the others leave it out.", "The hull is built from a list of measured and predicted phases of these elements, in the same method. Most of those were relaxed by a learned potential and then loosely by DFT, which in a few left the potential's cell as it was.", "In our tests the cohesive energies of 22 transition metals missed by 0.4 eV per atom on average, and a compound carries its elements' errors in proportion.", "The states at the Fermi level are averaged over about 0.1 eV.", "A label such as Pd1 counts that element's sites, in the structure's order.", "The formation energy is relative to fcc Pd (ferromagnetic in r²SCAN+rVV10, unlike the real metal; the moments lower that metal by about 10 meV per Pd atom), bcc Nb and trigonal Te.", "Our list of phases has no other structure of this formula, so none was compared."], "structure": {"cell": {"a": 7.653, "b": 3.798, "c": 10.478, "beta": 104.25}, "sites": [["Pd", "2e", 0.0598, 0.25, 0.4278], ["Pd", "2e", 0.6052, 0.25, 0.0893], ["Nb", "2e", 0.2117, 0.25, 0.7045], ["Te", "2e", 0.5729, 0.25, 0.8218], ["Te", "2e", 0.6975, 0.25, 0.4779], ["Te", "2e", 0.9626, 0.25, 0.1657]], "relaxed_in": "r²SCAN+rVV10", "before_relaxation": {"source": "a calculated one from the Open Quantum Materials Database", "space_group": "P2_1/m", "cell": {"a": 7.813, "b": 3.806, "c": 10.779, "beta": 105.59}, "sites": [["Pd", "2e", 0.0611, 0.25, 0.4304], ["Pd", "2e", 0.6057, 0.25, 0.0895], ["Nb", "2e", 0.2131, 0.25, 0.7034], ["Te", "2e", 0.5716, 0.25, 0.8253], ["Te", "2e", 0.6955, 0.25, 0.4733], ["Te", "2e", 0.9607, 0.25, 0.1724]]}}, "values": {"formation_energy_eV_per_atom": -0.471, "energy_above_hull_meV_per_atom": 13, "cohesive_energy_eV_per_atom": 4.33, "band_gap_eV": 0.0, "states_at_fermi_level_per_eV_per_atom": 0.47, "unenhanced_sommerfeld_coefficient_mJ_per_K2_per_mol_of_atoms": 1.11, "density_g_per_cm3": 7.75, "volume_Å3_per_atom": 24.6, "magnetic_order": "none", "formation_energy_with_spin_orbit_eV_per_atom": -0.464, "band_gap_with_spin_orbit_eV": 0.0, "states_at_fermi_level_with_spin_orbit_per_eV_per_atom": 0.49, "dimensions_of_bonding": 2, "is_polar": false, "nearest_neighbours_Å": {"Pd–Te": 2.64, "Nb–Te": 2.73}, "neighbours": {"Pd1": "4 Te (1 at 2.66, 2 at 2.67 and 1 at 2.95 Å), 2 Pd at 2.72 Å and 3 Nb (1 at 2.85 and 2 at 2.90 Å)", "Pd2": "4 Te (2 at 2.64, 1 at 2.65 and 1 at 2.75 Å), 2 Pd at 2.87 Å and 2 Nb at 2.96 Å [PdTe₄ tetrahedron, angles 92 to 119°]", "Nb": "5 Te (1 at 2.73, 2 at 2.85 and 2 at 2.90 Å) and 5 Pd (1 at 2.85, 2 at 2.90 and 2 at 2.96 Å)", "Te1": "3 Pd (2 at 2.64 and 1 at 2.75 Å) and 1 Nb at 2.73 Å", "Te2": "3 Pd (2 at 2.67 and 1 at 2.95 Å) and 2 Nb at 2.90 Å", "Te3": "2 Pd at 2.65 and 2.66 Å and 2 Nb at 2.85 Å"}, "shortest_distances_of_other_pairs_Å": {"Nb–Nb": 3.8}, "lowest_mixture_of_other_formulas": [{"formula": "Nb2Pd3Te5", "space_group": "Pnma", "share_of_atoms": 0.741, "formation_energy_eV_per_atom": -0.503, "structure_is_by_analogy": true}, {"formula": "Pd3Te2", "space_group": "R32", "share_of_atoms": 0.139, "formation_energy_eV_per_atom": -0.389, "structure_is_from": "OQMD"}, {"formula": "Nb2Pd3Te8", "space_group": "Pbam", "share_of_atoms": 0.12, "formation_energy_eV_per_atom": -0.472, "structure_is_by_analogy": true}], "energy_above_that_mixture_meV_per_atom": 13}, "notes_on_the_results": {"notes": ["Through its 4 Te, Pd1 shares edges with 2 Pd and 3 Nb, and corners with 3 Pd (Pd–Te–Pd 91 to 108°) and 2 Nb. Through its 4 Te, Pd2 shares edges with 2 Pd and 2 Nb, and corners with 3 Pd (Pd–Te–Pd 92 to 108°) and 1 Nb. Through its 5 Te, Nb shares edges with 5 Pd and 2 Nb, and corners with 3 Pd.", "The strongest bonds, judged by their lengths, form layers, and the shortest contact between those is Te–Te at 3.69 Å.", "No lower state came from starting with parallel or opposed spins."]}, "run_times": {"relaxation_and_ground_state": ["The learned potential PET-MAD, first guess at the structure, which DFT may not use (12 atoms): 10 s on 4 vCPUs (Intel Xeon).", "r²SCAN+rVV10 single point, 2 runs (12 atoms, spin-polarised): 21 s (120 k-points, light settings) and 28 s (30 k-points) on 4 vCPUs (Intel Xeon).", "r²SCAN+rVV10 single point, 8 runs (light settings): from 6 s (12 atoms, 120 k-points) to 34 s (24 atoms, 60 k-points, spin-polarised) on 16 vCPUs, summing to 2.0 min.", "r²SCAN+rVV10 single point, 2 runs (24 atoms, 60 k-points, spin-polarised, light settings): 3 to 4 s each on one H100 GPU.", "r²SCAN+rVV10 relaxation (12 atoms, 120 k-points, 10 steps): 5 s on one H100 GPU.", "r²SCAN+rVV10 relaxation (12 atoms, 320 k-points, 5 steps): 30 s on 16 vCPUs (AMD EPYC).", "r²SCAN+rVV10 single point with band energies (12 atoms, 144 k-points, bands at 234 k-points): 16 s on 16 vCPUs (AMD EPYC).", "r²SCAN+rVV10 single point with density of states (12 atoms, 70 k-points, 560-point k-mesh for the density of states): 62 s on 4 vCPUs (Intel Xeon Platinum 8488C).", "r²SCAN+rVV10+SOC single point with density of states (12 atoms, 70 k-points, 560-point k-mesh for the density of states): 39 s on 16 vCPUs (AMD EPYC).", "Together these used 63 vCPU-minutes and 12 s of an H100."]}}